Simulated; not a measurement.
{"formula": "LaPdCu", "space_group": "P-6m2", "property": "relaxed structure and formation energy", "method": {"name": "r²SCAN", "program": "dft", "known_error": "On alloys and other crystals with few anions or none in our tests, it missed measured formation enthalpies by 0.05 eV per atom and volumes by 1.5% on average. Its competing phases and elements may have used any of our builds. Put on one zero, their energies agreed within 0.13 meV per atom in nine of ten, but about one magnetic run in fifty ended in another state."}, "notes": ["A learned potential took the relaxation's first steps, and DFT finished it. No distortion of lower symmetry was looked for, except any that an order of spins or orbitals brings, so the crystal may be unstable against one.", "The hull is built from a list of measured and predicted phases of these elements, in the same method. Most of those were relaxed by a learned potential and then loosely by DFT, which in a few left the potential's cell as it was.", "In our tests the cohesive energies of 22 transition metals missed by 0.4 eV per atom on average, and a compound carries its elements' errors in proportion.", "The states at the Fermi level are averaged over about 0.1 eV.", "The formation energy is relative to double hcp La, fcc Pd (ferromagnetic in r²SCAN, unlike the real metal; the moments lower that metal by about 10 meV per Pd atom) and fcc Cu."], "caution": "Some of these results are doubtful; see the notes after them.", "structure": {"cell": {"a": 4.389, "c": 3.887}, "sites": [["La", "1a", 0, 0, 0], ["Pd", "1d", "1/3", "2/3", 0.5], ["Cu", "1f", "2/3", "1/3", 0.5]], "relaxed_in": "r²SCAN", "before_relaxation": {"source": "a calculated one from the Alexandria database", "space_group": "P-6m2", "cell": {"a": 4.46, "c": 3.805}, "sites": [["La", "1a", 0, 0, 0], ["Pd", "1d", "1/3", "2/3", 0.5], ["Cu", "1f", "2/3", "1/3", 0.5]]}}, "values": {"formation_energy_eV_per_atom": -0.559, "energy_above_hull_meV_per_atom": 23, "cohesive_energy_eV_per_atom": 4.53, "band_gap_eV": 0.0, "states_at_fermi_level_per_eV_per_atom": 0.6, "unenhanced_sommerfeld_coefficient_mJ_per_K2_per_mol_of_atoms": 1.41, "density_g_per_cm3": 7.91, "volume_Å3_per_atom": 21.61, "magnetic_order": "none", "dimensions_of_bonding": 3, "is_polar": false, "nearest_neighbours_Å": {"Pd–Cu": 2.53, "La–Pd": 3.19}, "neighbours": {"La": "6 Pd at 3.19 Å, 6 Cu at 3.19 Å and 2 La at 3.89 Å", "Pd": "3 Cu at 2.53 Å and 6 La at 3.19 Å", "Cu": "3 Pd at 2.53 Å and 6 La at 3.19 Å"}, "shortest_distances_of_other_pairs_Å": {"Pd–Pd": 3.89, "Cu–Cu": 3.89}, "lowest_mixture_of_other_formulas": [{"formula": "LaPd", "space_group": "Cmcm", "share_of_atoms": 0.5, "formation_energy_eV_per_atom": -0.844, "structure_is_from": "the Materials Project"}, {"formula": "LaPdCu4", "space_group": "Cmmm", "share_of_atoms": 0.5, "formation_energy_eV_per_atom": -0.319, "structure_is_from": "our own calculations"}], "energy_above_that_mixture_meV_per_atom": 23}, "notes_on_the_results": {"notes": ["Learned potentials relaxed some other structures of this formula and put them higher, and DFT didn't calculate them, so one may still be lower. The nearest is in space group P-62m, and is estimated to lie about 35 meV per atom higher.", "The relaxed crystal is itself among the listed phases, one from Alexandria.", "No lower state came from starting with parallel or opposed spins."]}, "run_times": {"relaxation_and_ground_state": ["The learned potential PET-MAD, first guess at the structure, which DFT may not use (3 atoms): 11 s on 4 vCPUs (AMD EPYC).", "r²SCAN single point, 15 runs: from 6 s (3 atoms, 576 k-points, light settings) to 34 s (6 atoms, 384 k-points, spin-polarised, light settings) on 4 vCPUs (AMD EPYC), summing to 3.6 min.", "r²SCAN relaxation (3 atoms, 810 k-points, 5 steps): 13 s on 4 vCPUs (AMD EPYC).", "r²SCAN relaxation (3 atoms, 3,825 k-points, 5 steps): 12 s on 16 vCPUs (AMD EPYC).", "r²SCAN single point with band energies (3 atoms, 810 k-points, bands at 263 k-points): 18 s on 4 vCPUs (AMD EPYC).", "Together these used 21 vCPU-minutes."]}}